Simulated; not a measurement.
{"formula": "C7H6BNO3", "space_group": "P2_1/c", "property": "Bader charges", "method": {"name": "r²SCAN+rVV10, with Bader's analysis of the density", "program": "our DFT code", "known_error": "In our tests on over 100 crystals, our DFT code's and VASP's mean charges of an element differed by 0.01 e in the median, and by about 0.3 e at most, in perchlorates, where our DFT code's match a calculation with all the electrons."}, "notes": ["Sites are numbered by element in the order of the structure's list, and are given only where an element's atoms differ by 0.05 e or more.", "A Bader charge is not an oxidation state: in a salt it's usually smaller, and in an alloy it also counts how the atoms share the space.", "Our own script averages the atoms' charges, and gives any maximum of the density on a bond between two like atoms of a non-metal or metalloid to those atoms.", "The remaining notes are on the crystal's structure and ground state.", "In a crystal of molecules, the gap in r²SCAN+rVV10 was typically 35 to 45% narrower than by G₀W₀ in our tests."], "structure": {"cell": {"a": 8.817, "b": 6.277, "c": 12.893, "beta": 109.52}, "sites": [["C", "4e", 0.0713, 0.0873, 0.3881], ["C", "4e", 0.1231, 0.0392, 0.2997], ["C", "4e", 0.1236, 0.2283, 0.949], ["C", "4e", 0.2231, 0.1784, 0.2696], ["C", "4e", 0.2265, 0.0872, 0.9213], ["C", "4e", 0.273, 0.1345, 0.8297], ["C", "4e", 0.3707, 0.5195, 0.2946], ["H", "4e", -0.0114, 0.5194, 0.9084], ["H", "4e", 0.0845, 0.6069, 0.7537], ["H", "4e", 0.083, 0.1901, 0.0174], ["H", "4e", 0.2629, 0.1417, 0.2007], ["H", "4e", 0.3232, 0.7017, 0.1193], ["H", "4e", 0.4933, 0.6943, 0.8344], ["B", "4e", 0.2963, 0.6147, 0.488], ["O", "4e", 0.2667, 0.6706, 0.5801], ["O", "4e", 0.3997, 0.7419, 0.4536], ["O", "4e", 0.4013, 0.5016, 0.2062], ["N", "4e", 0.4271, 0.6903, 0.3572]], "relaxed_in": "r²SCAN+rVV10", "starting_structure": "a measured one from the Crystallography Open Database"}, "values": {"mean_charges_e": {"C": 0.09, "H": 0.25, "B": 2.29, "O": -1.22, "N": -0.74}, "charges_of_unlike_sites_e": {"C1": -0.04, "C2": -0.03, "C3": -0.03, "C4": -0.02, "C5": -0.67, "C6": -0.03, "C7": 1.45, "H1": 0.06, "H2": 0.07, "H3": 0.06, "H4": 0.1, "H5": 0.65, "H6": 0.55, "O1": -1.46, "O2": -0.95, "O3": -1.26}, "mean_basin_volumes_Å3": {"C": 10.6, "H": 4.7, "B": 2.1, "O": 16.8, "N": 12.3}}, "ground_state": {"method": "r²SCAN+rVV10", "program": "our DFT code", "energy_above_hull_meV_per_atom": 315, "magnetic_order": "none"}, "run_times": {"this_property": ["Our DFT code, r²SCAN+rVV10 single point with Bader charges (72 atoms, 60 k-points): 49 s on 16 vCPUs (AMD EPYC)."]}}